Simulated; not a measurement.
{"property": "adsorption energy", "adsorbate": "Ta(NtBu)(NEt2)3", "adsorbate_name": "(tert-butylimido)tris(diethylamido)tantalum", "adsorbate_formula": "C16H39N4Ta", "surface": "TiN(111), with a full layer of NH in the places of the next N", "series": ["Adsorption of compounds of Ta on TiN(111), with a full layer of NH in the places of the next N, changing the ligands", "Adsorption of Ta(NtBu)(NEt2)3 on TiN(111), changing how the surface is ended"], "definition": "The energy of the slab with one adsorbate, less those of the relaxed clean slab and the free adsorbate, so that a negative one means binding. It has no zero-point, thermal or spin–orbit term.", "method": "Plane-wave PAW DFT, with a dipole correction and Gaussian smearing of 0.2 eV, extrapolated to none. r²SCAN+rVV10 relaxed the slabs at a cutoff of 570 eV with a shifted 2×2 mesh, and their energies are single points with a shifted 3×3 mesh. rev-vdW-DF2 and vdW-DF2 each relaxed the lowest structure and its references again, with no search of its own (so a looser form may be lower in it) and with the slab scaled to its own lattice, at 510 eV (570 for vdW-DF2). The free adsorbate is in a box, at Γ with 0.01 eV of smearing, relaxed from a conformer that the learned potential OrbMol chose. The DFT code's cutoffs are the middle of a smooth edge, and its single points have its search for lower electronic states. The slab's runs have no spin.", "slab": "The slab was cut from the bulk crystal, with 7 atomic layers, of which 4 are Ti. The lowest 3 are held at the bulk's places. A held layer of O covers its back. Its pattern was then repeated in a wider cell. Its cell has 76 Ti, 76 N, 19 H and 19 O, and one adsorbate on one side, which is 0.68 per nm².", "search": "The learned potential PET-MAD with D3 and another learned potential proposed poses from 240 starts and 48 further moves. DFT took a few steps in 10 trials, and went on to relax 4. The search was for the whole molecule, and didn't look for its reactions, whose products may lie much lower. Starts were put in contact, so a barrier may lie between the gas and a structure here.", "known_errors": "This sort of face wasn't checked against measurements. On others r²SCAN+rVV10 mostly bound small adsorbates too strongly, with mean errors of 23% for atoms, radicals and CO on bare metals, 31% for other molecules there and 41% on bare conducting compounds. Against the RPA on its own structures, on Cu, Ru, Mo and TiN, r²SCAN+rVV10 bound molecules more strongly by 0.42 eV on average (44%, in 38 cases), and atoms and radicals by 0.45 eV (12%, in 17). rev-vdW-DF2 did so by 21% and 13%. In 70 random cases, two searches that were at least as thorough as this one differed by over 0.05 eV in five (by up to 1.2 eV, or about 50%), and in a sixth only one of them found a minimum with the molecule whole. So a lower structure is missed in a few per cent or more. In 25 cases, 1.3 to 2 times the area moved the energy by 0.02 eV on average (1%), and 0.19 at most. On ten metallic faces two more held layers moved CO's and O's energies by 0.06 eV on average (2%), and by 0.13 at most.", "notes": ["The full, ordered layer is an idealised ending.", "Relaxed again without the slab, the molecule ended 0.02 eV below its first form in r²SCAN+rVV10, and the energies count from that lower one, which needn't be the lower in the other functionals."], "adsorption_energy_eV": {"r²SCAN+rVV10": -1.16, "rev-vdW-DF2": -0.97, "vdW-DF2": -0.97}, "agreement": "The 3 functionals agree on the sign. They span 0.19 eV, or 16% of r²SCAN+rVV10's value.", "log10_of_the_desorption_rate_per_s": {"about": "Only an estimate, which takes the binding energy for the barrier. Its prefactor of 1e16 per second is assumed, and could be off by two or three powers of ten. Each 0.1 eV of error in the energy is about another, and r²SCAN+rVV10 mostly binds too strongly, so the true rate is probably higher, and may lie outside the range. A reaction may come first.", "150 °C": {"r²SCAN+rVV10": 2, "range_over_the_functionals": [2, 4]}, "300 °C": {"r²SCAN+rVV10": 6, "range_over_the_functionals": [6, 7]}}, "in_r²SCAN+rVV10": {"geometry": {"about": "A bond here is a distance within 0.4 Å of the sum of two covalent radii, or 0.3 Å with H.", "binding": "No atom of it is within bonding distance of the surface, and it has no ordinary hydrogen bond.", "pair_that_comes_nearest_to_a_bond_ang": {"adsorbate H to surface H": 1.99}, "height_of_its_lowest_C_over_the_outermost_N_ang": 3.16, "its_most_changed_bonds_free_and_adsorbed_ang": {"Ta–N": [[2.006, 2.019], [1.994, 1.984], [1.777, 1.785], [1.998, 2.003]]}, "largest_move_in_the_slab_but_for_H_ang": {"Ti": 0.02}, "shortest_distance_to_its_periodic_images_ang": 4.1}, "parts_of_the_energy_eV": {"straining_the_slab": 0.02, "straining_the_adsorbate": 0.05, "between_its_periodic_images_without_the_slab": -0.04, "joining_the_two_in_those_shapes": -1.19}, "rVV10's_term_within_the_whole_eV": -0.98, "bader_charges_e": {"net_on_the_adsorbate's_atoms": -0.01}, "dipole_of_the_free_adsorbate_debye": 1.67, "work_function_clean_and_covered_eV": [2.49, 2.41], "other_relaxed_structures": [{"binding": "No atom of it is within bonding distance of the surface, and it has no ordinary hydrogen bond.", "energy_from_the_same_zero_eV": -1.13}], "structure": {"about": "In Å, from the slab's nearest atom, with z along the outward normal.", "cell_ang": [[13.02, 0.0, 0.0], [-6.51, 11.276, 0.0], [0.0, 0.0, 34.0]], "adsorbate": ["Ta -3.13 -0.31 3.76", "C -1.93 3.27 2.30", "C -1.23 2.16 3.10", "C 0.08 1.77 2.40", "C -0.92 2.68 4.52", "N -2.10 1.02 3.18", "H -2.18 2.90 1.30", "H -1.28 4.14 2.18", "H -2.85 3.57 2.80", "H -0.13 1.42 1.39", "H 0.57 0.96 2.95", "H 0.76 2.62 2.34", "H -0.39 1.92 5.09", "H -1.85 2.92 5.04", "H -0.30 3.58 4.48", "C -6.60 1.91 2.95", "C -5.47 1.14 2.28", "N -4.96 0.03 3.08", "C -5.92 -1.02 3.38", "C -6.61 -1.63 2.16", "H -6.30 2.28 3.93", "H -7.50 1.29 3.09", "H -6.89 2.76 2.33", "H -4.63 1.81 2.09", "H -5.82 0.78 1.30", "H -6.69 -0.65 4.07", "H -5.40 -1.82 3.93", "H -7.25 -0.91 1.66", "H -7.22 -2.48 2.46", "H -5.87 -1.97 1.42", "C -3.67 -4.06 2.62", "C -2.80 -3.29 3.60", "N -2.30 -2.01 3.09", "C -1.17 -2.15 2.17", "C 0.17 -2.42 2.85", "H -3.94 -5.04 3.02", "H -3.15 -4.22 1.67", "H -4.59 -3.51 2.40", "H -1.95 -3.92 3.92", "H -3.37 -3.10 4.52", "H -1.38 -2.96 1.45", "H -1.09 -1.23 1.59", "H 0.14 -3.32 3.47", "H 0.95 -2.56 2.10", "H 0.45 -1.58 3.49", "C -0.88 -0.95 6.10", "C -2.11 -0.31 6.69", "N -3.25 -0.33 5.77", "C -4.49 0.08 6.44", "C -4.57 1.57 6.76", "H -0.05 -0.92 6.81", "H -0.56 -0.43 5.19", "H -1.06 -1.99 5.83", "H -1.87 0.72 6.99", "H -2.40 -0.84 7.61", "H -5.34 -0.19 5.80", "H -4.60 -0.50 7.37", "H -5.53 1.81 7.23", "H -3.78 1.88 7.44", "H -4.48 2.15 5.84"], "nearest_atoms_of_the_slab": ["H 0.00 0.00 0.00", "H -5.06 -0.55 0.00", "H -2.03 -4.74 0.01", "H -3.13 4.26 0.01", "H -0.34 3.06 0.00", "H -5.48 2.47 0.00", "H -2.48 -1.71 0.00", "H 0.33 -2.92 0.00", "H -2.77 1.18 0.02", "H -7.60 -2.35 0.00", "H -4.79 -3.53 0.00", "H -7.94 0.69 0.02", "N -5.16 -0.53 -1.01", "N -0.02 0.06 -1.01", "N -3.11 4.22 -1.01", "H -8.25 3.62 0.01", "N -5.51 2.44 -1.01", "H 2.36 1.84 0.02", "N -2.77 1.24 -1.00", "N -0.36 3.03 -1.01", "H -0.71 5.99 0.01", "N -2.08 -4.69 -1.01", "N -2.43 -1.72 -1.01", "N -7.57 -2.32 -1.01", "N 0.32 -2.91 -1.01", "N -4.82 -3.50 -1.01", "H 2.71 -1.13 0.01", "H -4.48 -6.46 0.01"]}}, "as_the_other_functionals_relaxed_it": {"rev-vdW-DF2": {"lattice_longer_by_percent": 0.1, "distance_from_its_H_to_H_ang": 2.04}, "vdW-DF2": {"lattice_longer_by_percent": 2.5, "distance_from_its_H_to_H_ang": 2.16}}, "orbital_levels_from_the_vacuum_eV": {"about": "An empty level within 1.2 eV of the vacuum is left out.", "r²SCAN+rVV10": {"free_adsorbate": {"highest_filled": -4.67}}}, "runs_below": "They are those on the slab with its adsorbate, and any that ran out of memory. The references' had like inputs, and are left out with their warnings. The first steps were stopped after six on purpose, which the DFT code can call a failure.", "run_times": ["relaxations with a learned potential, and not DFT (250 atoms): 86 s on one shared H100.", "search for poses with the learned potential PET-MAD-S 1.6.0 and D3 (250 atoms): 5,464 s on 16 vCPUs (AMD EPYC).", "run in the DFT code that needed more memory, 9 runs: 34 to 524 s each on 8 vCPUs (AMD EPYC).", "r²SCAN+rVV10 first steps from several poses in the DFT code, 3 runs (250 atoms): 1,311 to 1,723 s each on 16 vCPUs (AMD EPYC).", "r²SCAN+rVV10 relaxation, 4 runs (250 atoms): 738 to 1,382 s each on 16 vCPUs (AMD EPYC).", "r²SCAN+rVV10 single point, 3 runs (250 atoms): 465 to 1,440 s each on 32 vCPUs (Intel Xeon).", "rev-vdW-DF2 relaxation (250 atoms): 799 s on 16 vCPUs (Intel Xeon).", "rev-vdW-DF2 single point (250 atoms): 587 s on 32 vCPUs (Intel Xeon).", "vdW-DF2 relaxation (250 atoms): 585 s on 16 vCPUs (AMD EPYC).", "vdW-DF2 single point (250 atoms): 273 s on 32 vCPUs (AMD EPYC)."]}